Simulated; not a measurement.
{"formula": "Zr3Ga", "space_group": "Pm-3n", "property": "plasma frequency and Fermi velocity", "method": {"name": "r²SCAN", "program": "The DFT code and BoltzTraP2 26.3.1", "known_error": "In our tests on 28 metals, its plasma frequencies missed the measured ones by 13% in the median and were mostly too high, most of all in the magnets Fe and FeSn, at 1.7 and 2.6 times the measured."}, "notes": ["BoltzTraP2 interpolated the bands from 330 irreducible k-points. The sums over the Fermi surface are at 300 K, without spin–orbit coupling. The plasma frequency is Drude's, unscreened. All electrons are taken to have one mean free path λ, which isn't calculated. Correlations that make electrons heavier are left out.", "These are the figures of the magnetic order that is given, and can change much with that order."], "caution": "The crystal's structure or ground state is in some doubt; see the notes after the results.", "values": {"plasma_frequency_eV": 3.71, "rms_fermi_velocity_1e5_m_per_s": 3.28, "resistivity_times_mean_free_path_1e-16_ohm_m2": 13.8, "spin_polarisation_of_current_percent": 8}, "structure": {"cell": {"a": 5.5}, "sites": [["Zr", "6c", 0.25, 0, 0.5], ["Ga", "2a", 0, 0, 0]], "relaxed_in": "r²SCAN", "starting_structure": "a calculated one from the Alexandria database"}, "ground_state": {"method": "r²SCAN", "program": "dft", "energy_above_hull_meV_per_atom": 73, "magnetic_order": "ferromagnetic", "kind_of_order_is_decided_in_this_method": false}, "notes_on_the_results": {"notes": ["The mean plasma frequency is 2.73 eV for the majority spin and 2.52 eV for the minority spin, which add in squares. In these sums the two spins have 0.72 and 0.29 states per eV and atom, with root-mean-square velocities of 2.86 and 4.16 × 10⁵ m/s. With one relaxation time, the current's spin polarisation is 8%, in favour of the majority spin.", "The remaining notes are on the crystal's structure and ground state.", "Another structure of this formula, one from the Materials Project in space group Pm-3m, lies 26 meV per atom below the crystal.", "The magnetic order is undecided, since a rougher run with opposed spins, which are slight within the atomic spheres, ended near or below parallel spins and wasn't followed up. DFT often gives a metal weak moments that the real one lacks, so this one's may not be real."]}, "run_times": {"this_property": ["r²SCAN single point with band energies (8 atoms, 9×9×9 k-mesh, bands at 28 k-points, spin-polarised): 26 s on 4 vCPUs (Intel Xeon).", "r²SCAN single point with band energies, 8 runs (8 atoms, 9×9×9 k-mesh, spin-polarised): from 10 s (bands at 60 k-points) to 28 s (bands at 320 k-points) on 16 vCPUs (AMD EPYC), summing to 2.6 min.", "BoltzTraP2, band interpolation and Boltzmann transport, 4 runs (8 atoms): from 6 s (16 bands, 28 irreducible k-points) to 8 s (18 bands, 330 irreducible k-points) on 4 vCPUs (AMD EPYC), summing to 27 s.", "Together these used 45 vCPU-minutes."]}}